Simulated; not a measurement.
{"formula": "GaAl7N8", "space_group": "Cm", "property": "a dopant's or impurity's charge states, levels and formation energy", "of": {"defect": "W on Ga's site"}, "series": ["Guests on Ga's site in GaAl7N8 (Cm)", "W on Ga's site in different crystals"], "results": {"r²SCAN": {"method": {"name": "r²SCAN supercell at one k-point, searched from several starting structures in PBEsol, corrected for its size, and set against HSE06's band edges, with the energies of the states that are stable or nearly so from a larger supercell of 128 atoms", "program": "VASP 6.6.1 for the supercells and the alignment of the band edges, and our DFT code for the host's permittivities, gap in HSE06 and competing phases, with our own scripts for the search, the relaxations and the size correction", "known_error": "As it's run here, against 33 measured levels of 4d and 5d metals on a site (21 in Si or Ge), this method was 0.18 eV off on average, or 14% of the gap (35% at worst), and mostly too high, where guessing mid-gap is 26% off. Any that it didn't find in the gap (5) count as at its edge. That passed our mark. The tests of the method as it's run here weren't blind: the calculation, and our rules for which values count, were refined after results on those cases had been seen, though nothing was fitted to them. Formation energies were checked only for 8 interstitial 3d metals in Si, and were 0.43 eV (16%) from measured ones on average, and mostly too low.", "formation_energies": "They are VASP's, all lowered by 0.11 eV, which is our DFT code's difference from it on single points at a charge of +1, each with its own elements. That is because VASP's PAW files here are lighter. At a charge of +3 the shifted energy still lies about 0.14 eV above our DFT code's."}, "values": {"host_band_gap_in_HSE06_eV": 5.23, "stable_charges": [3, 2, 1, 0, -1, -2], "transition_levels": [{"charges": "+3/+2", "above_valence_band_eV": 1.7, "below_conduction_band_eV": 3.53}, {"charges": "+2/+1", "above_valence_band_eV": 2.27, "below_conduction_band_eV": 2.96}, {"charges": "+1/0", "above_valence_band_eV": 4.06, "below_conduction_band_eV": 1.17}, {"charges": "0/-1", "above_valence_band_eV": 4.72, "below_conduction_band_eV": 0.51}, {"charges": "-1/-2", "above_valence_band_eV": 5.02, "below_conduction_band_eV": 0.21}], "formation_energy_with_fermi_level_at_valence_band_top_eV": {"+3": -3.59, "+2": -1.89, "+1": 0.38, "0": 4.43, "-1": 9.15, "-2": 14.17, "-3": 19.84}, "formation_energy_with_fermi_level_in_mid_gap_eV": 2.99, "growth_for_these_energies": {"favours_the_defect": "most", "chemical_potentials_from_elements_at_0_K_eV": {"W": 0.0, "Ga": -0.27}, "in_equilibrium_with": ["N₂ gas at 1000 K and 1 bar", "elemental W", "solid GaN from the Materials Project"]}, "unpaired_electrons": {"+3": 0, "+2": 1, "+1": 2, "0": null, "-1": 0, "-2": 5}}, "bader_charges": {"method": "Bader's partition of r²SCAN's density in our DFT code, on VASP's structures and spins, in units of e. They are usually much smaller than formal charges.", "by_the_cell's_charge": {"+3": {"guest": 2.56, "atom_that_it_replaces": 1.65, "nearest_neighbours": [{"element": "N", "count": 4, "mean_charge": -1.96, "in_the_perfect_crystal": -2.29}]}, "+2": {"guest": 2.26, "atom_that_it_replaces": 1.65, "nearest_neighbours": [{"element": "N", "count": 4, "mean_charge": -2.07, "in_the_perfect_crystal": -2.29}]}, "+1": {"guest": 1.94, "atom_that_it_replaces": 1.65, "nearest_neighbours": [{"element": "N", "count": 4, "mean_charge": -2.18, "in_the_perfect_crystal": -2.29}]}, "0": {"guest": 1.53, "atom_that_it_replaces": 1.65, "nearest_neighbours": [{"element": "N", "count": 4, "mean_charge": -2.25, "in_the_perfect_crystal": -2.29}]}, "−1": {"guest": 1.04, "atom_that_it_replaces": 1.65, "nearest_neighbours": [{"element": "N", "count": 4, "mean_charge": -2.3, "in_the_perfect_crystal": -2.29}]}, "−2": {"guest": 0.65, "atom_that_it_replaces": 1.65, "nearest_neighbours": [{"element": "N", "count": 4, "mean_charge": -2.38, "in_the_perfect_crystal": -2.29}]}}}, "second_code": {"method": "Our DFT code repeated the stable states in r²SCAN as single points on VASP's structures and spins, with its own PAW files and its own energies of the elements. It then searched each for a lower electronic state, with the spin free and the atoms held. The structures, the band edges, any change in a larger supercell and any hydrogen-like estimate are taken from the first calculation, so those aren't checked.", "levels_above_valence_band": {"(+3/+2)": {"VASP_eV": 1.7, "dft_eV": 1.78, "difference_as_percent_of_the_gap": 1.5}, "(+2/+1)": {"VASP_eV": 2.27, "dft_eV": 2.33, "difference_as_percent_of_the_gap": 1.2}, "(+1/0)": {"VASP_eV": 4.06, "dft_eV": 4.08, "difference_as_percent_of_the_gap": 0.5}, "(0/−1)": {"VASP_eV": 4.72, "dft_eV": 4.78, "difference_as_percent_of_the_gap": 1.3}, "(−1/−2)": {"VASP_eV": 5.02, "dft_eV": 5.0, "difference_as_percent_of_the_gap": -0.3}}, "formation_energy_from_the_elements_in_mid_gap": {"VASP_eV": 3.38, "dft_eV": 3.26, "difference_as_percent": -3.4}, "search_by_charge": {"+3": "It found no state more than 0.05 eV lower.", "+2": "It found no state more than 0.05 eV lower.", "+1": "It found no state more than 0.05 eV lower.", "0": "It found no state more than 0.05 eV lower.", "−1": "It found no state more than 0.05 eV lower.", "−2": "It found no state more than 0.05 eV lower."}}, "g0w0": {"method": "Our DFT code ran G₀W₀ from r²SCAN, without spin–orbit coupling, on the host's own cell, with a k-mesh of 3×3×3, and on the defect's closed shells, with the supercell's 64 sites and one k-point. A closed shell's quasiparticle gives the level with the atoms held, and our own code corrects that for the cell's size, taking its charge as a point. VASP's energy of the relaxation that follows is added where an electron leaves, and subtracted where one arrives. A level that takes several electrons at once is the mean of its steps. These levels weren't converged in the cell's size or checked against measurements, and a d or f level can depend strongly on the functional from which G₀W₀ starts.", "host's_gap_eV": 5.96, "levels": {"(+3/+2)": {"r²SCAN's_level_as_percent_of_HSE06's_gap": 32, "G₀W₀'s_level_above_its_valence_band_eV": 1.85, "as_percent_of_its_gap": 31, "steps": [{"from_charge": 3, "to_charge": 2, "G₀W₀'s_level_with_the_atoms_held_eV": 2.44, "r²SCAN's_relaxation_energy_eV": 0.69, "change_in_a_larger_supercell_eV": 0.1}]}}}}, "HSE06": {"method": {"name": "HSE06 supercell at one k-point, with the atoms relaxed from where r²SCAN left them after a search in PBEsol, and corrected for its size, with r²SCAN's changes of energy in a larger supercell of 128 atoms", "program": "Our DFT code, after the semilocal runs in VASP 6.6.1, with our own scripts for the search, the relaxations and the size correction", "known_error": "As it's run here, against 33 measured levels of 4d and 5d metals on a site (21 in Si or Ge), this method was 0.12 eV off on average, or 10% of the gap (32% at worst), and mostly too high, where guessing mid-gap is 26% off. Any that it didn't find in the gap (6) count as at its edge. That passed our mark. The tests of the method as it's run here weren't blind: the calculation, and our rules for which values count, were refined after results on those cases had been seen, though nothing was fitted to them."}, "values": {"host_band_gap_eV": 5.23, "stable_charges": [3, 2, 1, 0, -1, -2], "transition_levels": [{"charges": "+3/+2", "above_valence_band_eV": 1.61, "below_conduction_band_eV": 3.62}, {"charges": "+2/+1", "above_valence_band_eV": 2.2, "below_conduction_band_eV": 3.03}, {"charges": "+1/0", "above_valence_band_eV": 3.99, "below_conduction_band_eV": 1.24}, {"charges": "0/-1", "above_valence_band_eV": 4.65, "below_conduction_band_eV": 0.58}, {"charges": "-1/-2", "above_valence_band_eV": 4.96, "below_conduction_band_eV": 0.27}], "capture_of_a_carrier": {"charge_before": 2, "captures": "electron", "zero_phonon_line_eV": 3.03, "relaxation_energy_eV": 0.78, "mean_phonon_energy_meV": 95, "huang_rhys_factor": 8.2, "classical_barrier_to_nonradiative_capture_eV": 1.62, "emission_peak_if_radiative_eV": 2.25, "emission_width_at_300_K_eV": 0.66}}, "second_code": {"method": "For a random sample, VASP repeated this study in HSE06 with its own PAW files, from the same structures of r²SCAN's, which it relaxed. It shares the host's gap, the step from the supercell's k-point to the valence-band top, the permittivity and r²SCAN's changes in a larger supercell. It tried only the spins that r²SCAN had, and made no search for a lower state.", "levels_above_valence_band": {"(+3/+2)": {"dft_eV": 1.61, "VASP_eV": 1.51, "difference_as_percent_of_the_gap": -1.7}, "(+2/+1)": {"dft_eV": 2.2, "VASP_eV": 2.12, "difference_as_percent_of_the_gap": -1.4}, "(+1/0)": {"dft_eV": 3.99, "VASP_eV": 3.96, "difference_as_percent_of_the_gap": -0.5}, "(0/−1)": {"dft_eV": 4.65, "VASP_eV": 4.58, "difference_as_percent_of_the_gap": -1.3}, "(−1/−2)": {"dft_eV": 4.96, "VASP_eV": 4.98, "difference_as_percent_of_the_gap": 0.4}}, "formation_energy_from_the_elements_in_mid_gap": {"dft_eV": 3.33, "VASP_eV": 3.47, "difference_as_percent": 4.0}}}, "DD-RSH-CAM": {"method": {"name": "DD-RSH-CAM supercell at one k-point, with the atoms relaxed from where r²SCAN left them after a search in PBEsol, and corrected for its size, with r²SCAN's changes of energy in a larger supercell of 128 atoms", "program": "Our DFT code, after the semilocal runs in VASP 6.6.1, with our own scripts for the search, the relaxations and the size correction", "known_error": "As it's run here, against 31 measured levels of 4d and 5d metals on a site (21 in Si or Ge), this method was 0.17 eV off on average, or 13% of the gap (32% at worst), and mostly too high, where guessing mid-gap is 25% off. Any that it didn't find in the gap (6) count as at its edge. That passed our mark. It gave no value for 2 more. The tests of the method as it's run here weren't blind: the calculation, and our rules for which values count, were refined after results on those cases had been seen, though nothing was fitted to them."}, "values": {"host_band_gap_eV": 5.99, "stable_charges": [3, 2, 1, 0, -2], "further_charges_may_be_stable": true, "transition_levels": [{"charges": "+3/+2", "above_valence_band_eV": 2.06, "below_conduction_band_eV": 3.92}, {"charges": "+2/+1", "above_valence_band_eV": 2.62, "below_conduction_band_eV": 3.36}, {"charges": "+1/0", "above_valence_band_eV": 4.54, "below_conduction_band_eV": 1.44}, {"charges": "0/-2", "above_valence_band_eV": 5.38, "below_conduction_band_eV": 0.61}], "capture_of_a_carrier": {"charge_before": 2, "captures": "electron", "zero_phonon_line_eV": 3.36, "relaxation_energy_eV": 0.81, "mean_phonon_energy_meV": 97, "huang_rhys_factor": 8.4, "classical_barrier_to_nonradiative_capture_eV": 2.0, "emission_peak_if_radiative_eV": 2.55, "emission_width_at_300_K_eV": 0.68}}, "second_code": {"method": "For a random sample, VASP repeated this study in DD-RSH-CAM with its own PAW files, from the same structures of r²SCAN's, which it relaxed. It shares the host's gap, the step from the supercell's k-point to the valence-band top, the permittivity and r²SCAN's changes in a larger supercell. It tried only the spins that r²SCAN had, and made no search for a lower state.", "levels_above_valence_band": {"(+3/+2)": {"dft_eV": 2.06, "VASP_eV": 1.91, "difference_as_percent_of_the_gap": -2.6}, "(+2/+1)": {"dft_eV": 2.62, "VASP_eV": 2.47, "difference_as_percent_of_the_gap": -2.6}, "(+1/0)": {"dft_eV": 4.54, "VASP_eV": 4.47, "difference_as_percent_of_the_gap": -1.3}, "(0/−2)": {"dft_eV": 5.38, "VASP_eV": 5.3, "difference_as_percent_of_the_gap": -1.3}}}}}, "formation_energy_from_the_elements_in_mid_gap": {"about": "The guest comes from its element at 0 K, and any atom that it replaces returns to its own, so no compound limits their chemical potentials. The Fermi level is in the middle of HSE06's gap, and each method has its own lowest charge there. The elements have r²SCAN's structures and magnetic orders in each method, but for weak moments and moves worth under 0.05 eV, and any change that r²SCAN found in a larger supercell is added in each. Unless it's noted otherwise, the r²SCAN and rev-vdW-DF2 values are VASP's, shifted by our DFT code's difference from it on single points in r²SCAN. The HSE06 value comes from the same code and supercells as its levels, with no dispersion forces. The rev-vdW-DF2 value comes from single points in VASP on r²SCAN's structures and spins, at each charge within 0.5 eV of the lowest in r²SCAN. HSE06's and rev-vdW-DF2's formation energies haven't been checked against measurements. HSE06's value rests on elemental W, and a hybrid is poorly suited to a metal with partly filled d bands.", "r²SCAN": {"program": "VASP, shifted towards our DFT code", "charge": 1, "energy_eV": 3.26}, "HSE06": {"program": "our DFT code", "charge": 1, "energy_eV": 3.33, "by_charge_with_fermi_level_at_valence_band_top_eV": {"+3": -3.08, "+2": -1.48, "+1": 0.72, "0": 4.71, "−1": 9.36, "−2": 14.32}}, "rev-vdW-DF2": {"program": "VASP, shifted towards our DFT code", "charge": 1, "energy_eV": 3.44}, "agreement": {"on_the_sign": "they agree", "spread_eV": 0.18, "spread_as_percent_of_the_mean_size": 5}}, "explaining_quantities": {"about": "These are for the first supercell, and the charges that came out stable, except those whose energy is only an estimate. Each functional relaxes from the last one's structure, and stops once it's predicted to gain under 8 meV more (16 in r²SCAN, after its first step), so distances may be a few hundredths of an Å off its own minimum, or still the last one's. One k-point can split bonds that should be equal, by as much as 6% for a soft centre in a narrow gap, and so a splitting of that size doesn't show a real distortion. A guest's move off its site may be false too. Orbitals are Kohn–Sham ones at the supercell's one k-point, which misses the band edges, and count from that functional's own valence-band top with no correction for the cell's charge, so they aren't transition levels. The nearest atoms needn't all be bonded.", "host_band_edges_on_r²SCAN's_structure_with_the_mean_potentials_aligned": {"r²SCAN": {"valence_band_top_eV": 0.0, "conduction_band_bottom_eV": 4.48}, "HSE06": {"valence_band_top_eV": -0.63, "conduction_band_bottom_eV": 4.59}}, "host_static_permittivity_in_r²SCAN_principal_values": [8.0, 8.0, 9.3], "r²SCAN": {"moments_and_shares": "within VASP's atomic spheres", "nearest_atoms_of_the_replaced_atom_Å": {"N": [1.94, 1.94, 1.94, 1.95]}, "by_charge": {"+3": {"nearest_atoms_Å": {"N": [1.88, 1.88, 1.89, 1.89]}, "guest_off_its_site_Å": 0.04, "largest_move_of_a_host_atom_Å": 0.11, "the_cell's_moment_μB": 0, "highest_filled_orbital": {"eV": -0.38, "percent_on_the_guest": 1}, "lowest_empty_orbital": {"eV": 2.25, "percent_on_the_guest": 74}}, "+2": {"nearest_atoms_Å": {"N": [1.92, 1.92, 1.96, 1.98]}, "guest_off_its_site_Å": 0.1, "largest_move_of_a_host_atom_Å": 0.1, "the_cell's_moment_μB": 1, "moment_on_the_guest_μB": 0.78, "highest_filled_orbital": {"eV": 1.86, "percent_on_the_guest": 74}, "lowest_empty_orbital": {"eV": 2.4, "percent_on_the_guest": 75}}, "+1": {"nearest_atoms_Å": {"N": [1.98, 1.98, 1.98, 2.08]}, "guest_off_its_site_Å": 0.18, "largest_move_of_a_host_atom_Å": 0.09, "the_cell's_moment_μB": 2, "moment_on_the_guest_μB": 1.56, "highest_filled_orbital": {"eV": 2.17, "percent_on_the_guest": 75}, "lowest_empty_orbital": {"eV": 3.96, "percent_on_the_guest": 68}}, "0": {"is_settled": false, "nearest_atoms_Å": {"N": [2.0, 2.0, 2.03, 2.16]}, "guest_off_its_site_Å": 0.18, "largest_move_of_a_host_atom_Å": 0.15, "the_cell's_moment_μB": 3, "moment_on_the_guest_μB": 2.02, "highest_filled_orbital": {"eV": 3.05, "percent_on_the_guest": 59}, "lowest_empty_orbital": {"eV": 4.09, "percent_on_the_guest": 69}}, "-1": {"nearest_atoms_Å": {"N": [2.05, 2.05, 2.05, 2.34]}, "guest_off_its_site_Å": 0.54, "largest_move_of_a_host_atom_Å": 0.21, "the_cell's_moment_μB": 0, "highest_filled_orbital": {"eV": 3.38, "percent_on_the_guest": 79}, "lowest_empty_orbital": {"eV": 4.71, "percent_on_the_guest": 68}}, "-2": {"nearest_atoms_Å": {"N": [2.11, 2.19, 2.19, 2.2]}, "guest_off_its_site_Å": 0.25, "largest_move_of_a_host_atom_Å": 0.4, "the_cell's_moment_μB": 5, "moment_on_the_guest_μB": 2.89, "highest_filled_orbital": {"eV": 3.28, "percent_on_the_guest": 66}, "lowest_empty_orbital": {"eV": 4.93, "percent_on_the_guest": 76}}}}, "HSE06": {"moments_and_shares": "Hirshfeld's and Voronoi's, in our DFT code", "nearest_atoms_of_the_replaced_atom_Å": {"N": [1.93, 1.93, 1.94, 1.95]}, "by_charge": {"+3": {"nearest_atoms_Å": {"N": [1.86, 1.86, 1.86, 1.87]}, "guest_off_its_site_Å": 0.04, "largest_move_of_a_host_atom_Å": 0.13, "the_cell's_moment_μB": 0, "highest_filled_orbital": {"eV": -0.39, "percent_on_the_guest": 0}, "lowest_empty_orbital": {"eV": 3.35, "percent_on_the_guest": 51}}, "+2": {"nearest_atoms_Å": {"N": [1.9, 1.9, 1.94, 1.96]}, "guest_off_its_site_Å": 0.11, "largest_move_of_a_host_atom_Å": 0.09, "the_cell's_moment_μB": 1, "moment_on_the_guest_μB": 0.69, "highest_filled_orbital": {"eV": 1.93, "percent_on_the_guest": 52}, "lowest_empty_orbital": {"eV": 3.58, "percent_on_the_guest": 54}}, "+1": {"nearest_atoms_Å": {"N": [1.96, 1.96, 1.97, 2.08]}, "guest_off_its_site_Å": 0.19, "largest_move_of_a_host_atom_Å": 0.1, "the_cell's_moment_μB": 2, "moment_on_the_guest_μB": 1.41, "highest_filled_orbital": {"eV": 2.24, "percent_on_the_guest": 55}, "lowest_empty_orbital": {"eV": 4.91, "percent_on_the_guest": 38}}, "0": {"nearest_atoms_Å": {"N": [2.0, 2.0, 2.03, 2.18]}, "guest_off_its_site_Å": 0.21, "largest_move_of_a_host_atom_Å": 0.16, "the_cell's_moment_μB": 3, "moment_on_the_guest_μB": 1.92, "highest_filled_orbital": {"eV": 3.2, "percent_on_the_guest": 38}, "lowest_empty_orbital": {"eV": 4.94, "percent_on_the_guest": 41}}, "-1": {"nearest_atoms_Å": {"N": [2.04, 2.04, 2.05, 2.34]}, "guest_off_its_site_Å": 0.53, "largest_move_of_a_host_atom_Å": 0.21, "the_cell's_moment_μB": 0, "highest_filled_orbital": {"eV": 3.59, "percent_on_the_guest": 53}, "lowest_empty_orbital": {"eV": 5.67, "percent_on_the_guest": 36}}, "-2": {"nearest_atoms_Å": {"N": [2.1, 2.19, 2.19, 2.19]}, "guest_off_its_site_Å": 0.25, "largest_move_of_a_host_atom_Å": 0.4, "the_cell's_moment_μB": 5, "moment_on_the_guest_μB": 2.88, "highest_filled_orbital": {"eV": 3.61, "percent_on_the_guest": 42}, "lowest_empty_orbital": {"eV": 5.93, "percent_on_the_guest": 32}}}}, "DD-RSH-CAM": {"moments_and_shares": "Hirshfeld's and Voronoi's, in our DFT code", "nearest_atoms_of_the_replaced_atom_Å": {"N": [1.93, 1.93, 1.94, 1.95]}, "by_charge": {"+3": {"nearest_atoms_Å": {"N": [1.86, 1.86, 1.86, 1.86]}, "guest_off_its_site_Å": 0.04, "largest_move_of_a_host_atom_Å": 0.13, "the_cell's_moment_μB": 0, "highest_filled_orbital": {"eV": -0.41, "percent_on_the_guest": 0}, "lowest_empty_orbital": {"eV": 4.36, "percent_on_the_guest": 51}}, "+2": {"nearest_atoms_Å": {"N": [1.9, 1.9, 1.94, 1.96]}, "guest_off_its_site_Å": 0.1, "largest_move_of_a_host_atom_Å": 0.09, "the_cell's_moment_μB": 1, "moment_on_the_guest_μB": 0.71, "highest_filled_orbital": {"eV": 1.82, "percent_on_the_guest": 52}, "lowest_empty_orbital": {"eV": 4.56, "percent_on_the_guest": 53}}, "+1": {"nearest_atoms_Å": {"N": [1.96, 1.96, 1.97, 2.07]}, "guest_off_its_site_Å": 0.16, "largest_move_of_a_host_atom_Å": 0.11, "the_cell's_moment_μB": 2, "moment_on_the_guest_μB": 1.45, "highest_filled_orbital": {"eV": 2.13, "percent_on_the_guest": 55}, "lowest_empty_orbital": {"eV": 5.89, "percent_on_the_guest": 37}}, "0": {"nearest_atoms_Å": {"N": [2.0, 2.0, 2.03, 2.18]}, "guest_off_its_site_Å": 0.2, "largest_move_of_a_host_atom_Å": 0.15, "the_cell's_moment_μB": 3, "moment_on_the_guest_μB": 1.97, "highest_filled_orbital": {"eV": 3.36, "percent_on_the_guest": 39}, "lowest_empty_orbital": {"eV": 5.93, "percent_on_the_guest": 40}}, "-2": {"nearest_atoms_Å": {"N": [2.11, 2.2, 2.2, 2.2]}, "guest_off_its_site_Å": 0.24, "largest_move_of_a_host_atom_Å": 0.39, "the_cell's_moment_μB": 5, "moment_on_the_guest_μB": 2.97, "highest_filled_orbital": {"eV": 3.72, "percent_on_the_guest": 43}, "lowest_empty_orbital": {"eV": 6.93, "percent_on_the_guest": 23}}}}}, "structure": {"host": {"relaxed_in": "r²SCAN", "relaxed_by": "our DFT code", "cell": {"a": 10.019, "b": 6.231, "c": 7.364, "beta": 132.87}, "sites": [["Ga", "2a", 0, 0, 0], ["Al", "2a", 0.0854, 0, 0.6667], ["Al", "2a", 0.5012, 0, 0.0005], ["Al", "2a", 0.5827, 0, 0.666], ["Al", "4b", 0.2511, 0.2502, 0.5008], ["Al", "4b", 0.3348, 0.2494, 0.1681], ["N", "2a", 0.3109, 0, 0.0007], ["N", "2a", 0.3929, 0, 0.6667], ["N", "2a", 0.8052, 0, 1], ["N", "2a", 0.8928, 0, 0.6602], ["N", "4b", 0.0613, 0.2506, 0.5008], ["N", "4b", 0.1471, 0.2548, 0.1709]], "starting_structure": "an ordered model of a disordered alloy, made by putting other elements into a structure from the Materials Project or the Crystallography Open Database and relaxing it with the learned potential PET-OMat"}, "defect_in_r²SCAN": {"supercell_vectors_Å": [[-5.009, -6.231, -5.396], [5.009, -6.231, 5.396], [-5.01, -6.231, 5.398]], "the_16_nearest_atoms_from_the_guest_by_charge_Å": {"+3": [["N", 0.56, -1.55, 0.91], ["N", 0.57, 0.01, -1.8], ["N", -1.89, 0.01, 0.0], ["N", 0.56, 1.56, 0.9], ["N", 3.04, 0.01, 0.01], ["Al", 2.57, -1.57, 0.92], ["Al", 2.57, 1.58, 0.92], ["Al", 2.58, 0.01, -1.82], ["Al", -2.57, -1.63, 0.95], ["Al", -0.06, -1.62, -2.74], ["Al", -0.06, -3.19, -0.03], ["Al", -2.57, 1.64, 0.95], ["Al", -0.06, 1.64, -2.74], ["Al", -2.58, 0.01, -1.89], ["Al", -0.06, -1.56, 2.79], ["Al", -0.06, 3.21, -0.03]], "+2": [["N", 0.5, 1.64, 0.87], ["N", 0.5, -1.64, 0.87], ["N", 0.56, 0.0, -1.88], ["N", -1.98, 0.0, -0.01], ["N", 2.96, 0.0, -0.02], ["Al", 2.48, 1.59, 0.89], ["Al", 2.48, -1.59, 0.89], ["Al", 2.5, 0.0, -1.86], ["Al", -0.11, 1.58, 2.74], ["Al", -0.11, -1.58, 2.74], ["Al", -0.11, -1.6, -2.77], ["Al", -0.11, 1.6, -2.77], ["Al", -2.62, -1.6, 0.91], ["Al", -2.62, 1.6, 0.91], ["Al", -0.12, 3.2, -0.07], ["Al", -0.12, -3.2, -0.07]], "+1": [["N", 0.45, 1.67, 0.97], ["N", 0.45, -1.67, 0.97], ["N", 0.46, 0.0, -1.93], ["N", -2.08, 0.0, 0.0], ["N", 2.84, 0.0, 0.01], ["Al", 2.37, 1.6, 0.94], ["Al", 2.37, -1.6, 0.94], ["Al", 2.38, 0.0, -1.85], ["Al", -0.19, -1.59, -2.74], ["Al", -0.19, 1.59, -2.74], ["Al", -0.19, 3.17, 0.0], ["Al", -0.19, -3.17, 0.0], ["Al", -0.2, 1.58, 2.75], ["Al", -0.2, -1.58, 2.75], ["Al", -2.68, -1.56, 0.91], ["Al", -2.68, 1.57, 0.91]], "0, not settled": [["N", 0.67, 1.72, 0.77], ["N", 0.67, -1.72, 0.77], ["N", -2.02, 0.0, -0.21], ["N", 0.61, 0.0, -2.07], ["Al", -0.03, 1.52, 2.51], ["Al", -0.02, -1.52, 2.51], ["N", 3.05, 0.0, -0.17], ["Al", -2.53, -1.56, 0.74], ["Al", -2.53, 1.57, 0.74], ["Al", 2.55, 1.59, 0.74], ["Al", 2.55, -1.59, 0.74], ["Al", -0.01, -3.17, -0.2], ["Al", -0.01, 3.17, -0.2], ["Al", 2.49, 0.0, -2.0], ["Al", -2.54, 0.0, -2.02], ["Al", -0.01, -1.56, -2.88]], "-1": [["N", 0.08, 1.77, 1.03], ["N", 0.13, 0.0, -2.05], ["N", 0.08, -1.77, 1.03], ["N", -2.34, 0.0, 0.01], ["N", 2.61, 0.0, -0.02], ["Al", 1.95, -1.55, 0.91], ["Al", 1.95, 1.55, 0.91], ["Al", 1.99, 0.0, -1.83], ["Al", -0.55, 1.57, -2.73], ["Al", -0.55, -1.58, -2.73], ["Al", -0.55, 3.16, 0.0], ["Al", -0.55, -3.16, 0.0], ["Al", -0.56, 1.59, 2.74], ["Al", -0.56, -1.59, 2.74], ["Al", -2.95, 1.54, 0.9], ["Al", -2.95, -1.54, 0.9]], "-2": [["N", -2.11, 0.0, 0.0], ["N", 1.01, 1.68, 0.99], ["N", 1.01, -1.68, 0.99], ["N", 1.03, 0.0, -1.94], ["Al", -2.27, -1.58, 0.92], ["Al", -2.26, 1.58, 0.92], ["Al", -2.28, 0.0, -1.83], ["Al", 0.25, -1.53, -2.62], ["Al", 0.25, 1.53, -2.62], ["Al", 0.25, 3.04, 0.0], ["Al", 0.25, -3.04, 0.0], ["Al", 0.26, 1.52, 2.66], ["Al", 0.26, -1.52, 2.66], ["Al", 2.84, 1.55, 0.92], ["Al", 2.84, -1.55, 0.92], ["Al", 2.86, 0.0, -1.79]]}}}, "notes": {"on all the methods": ["Charges from +3 to −3 were calculated, in a supercell of 64 atoms whose images lie 9.6 Å apart. There, at one mean-value k-point, away from Γ, VASP relaxed 101 defect structures with PBEsol, and then, with r²SCAN, the best at each charge that the defect held. A relaxation stops, often at its first step in the second functional, once it is predicted to gain under 4 meV more in the first or 8 meV in the second (16 after its first step), and that gain is counted. One that runs out of steps may have up to 50 meV left. The size correction (after Kumagai and Oba) uses a static permittivity of 8.0 to 9.3 by axis. Of the structures in PBEsol, 52 began from random distortions, at charges of +3, +2, +1, 0, −1, −2 and −3. Where PBEsol left other forms near the best there, the lowest few were relaxed in r²SCAN too. Last, ten in PBEsol began from the best structure of a nearby charge. That stage found no clearly lower state that is counted. Since the first supercell's size can decide between close structures, two more of them, at a charge of 0, were relaxed in r²SCAN in a larger one too. No clearly lower state came of that.", "Only the nearest neighbours are listed, so longer bonds may be left out.", "Every value leaves out spin–orbit coupling, which in r²SCAN hardly changes the host's gap. It is strong in the 5d shell of W, so any level or spin that involves that shell is less sure.", "The host was relaxed with its symmetry kept. On a coarser k-mesh that both codes took, VASP's gap with the supercell's PAW files differs from our DFT code's in HSE06 by −0.008 eV (−0.2%), and in DD-RSH-CAM by −0.045 eV (−0.7%). The conduction-band bottom is set by our DFT code's gap, so depths below it from VASP's cells would change by as much against VASP's own.", "DD-RSH-CAM's share of exact exchange comes from the electronic permittivity in r²SCAN, and wasn't made self-consistent. Fitted to the screening in the random-phase approximation on r²SCAN's bands, its inverse range is 1.44 Å⁻¹.", "The search can still miss a lower structure. In 91 settled defects of a random sample, twelve further random starting structures at each charge that they held lowered the least energy at some Fermi level by over 0.1 eV in 11, in r²SCAN's first supercell. The median of those falls was 0.4 eV (17% of the gap), and the largest 1.9 eV. Counting unstable charges too, 27 of 424 states fell by over 0.1 eV. This record's values include no such further random structures.", "To scale any error here, 0.1 eV is 1.9% of this crystal's gap in HSE06. The tests and other runs of ours that the methods' notes cite mostly used earlier builds of the programs."], "on r²SCAN": ["Aligned by the mean electrostatic potential, HSE06's valence-band top lies 0.63 eV below r²SCAN's, and its conduction-band bottom 0.11 eV above r²SCAN's, whose gap is 4.48 eV with the supercell's settings. Unless it is said below, a deep level stays put while those edges move, so its depth changes by that edge's shift.", "With r²SCAN, VASP also relaxed the states that are stable or nearly so in a larger supercell, of 128 atoms whose images lie 11.8 Å apart, and corrected them likewise. That changed their energies by −0.07 eV at +3, +0.03 eV at +2, +0.03 eV at +1, +0.07 eV at 0, +0.04 eV at −1 and +0.12 eV at −2. The results include those changes, while the structures and the relaxation that follows a capture are the first cell's. Any other charge takes the change of the nearest one that was repeated. Counting from the valence-band top, the first cell alone gave (+3/+2) at 1.60 eV; (+2/+1) at 2.27 eV; (+1/0) at 4.02 eV; (0/−1) at 4.75 eV; (−1/−2) at 4.94 eV.", "At a charge of +3, it has 4 N at 1.89 Å, where Ga had 4 N at 1.94 Å. At a charge of +2, with one unpaired electron and 87% of the atoms' spin on one W, it has 4 N at 1.92 to 1.98 Å, where Ga had 4 N at 1.94 Å. At a charge of +1, with two unpaired electrons and 88% of the atoms' spin on one W, it has 4 N at 1.98 to 2.08 Å, where Ga had 4 N at 1.94 Å. At a charge of 0, with three unpaired electrons and 84% of the atoms' spin on one W, it has 4 N at 2.00 to 2.16 Å, where Ga had 4 N at 1.94 Å. At a charge of −1, it has 4 N at 2.05 to 2.34 Å, where Ga had 4 N at 1.94 Å, and lies 0.5 Å off the site.", "These energies put the crystal 2 meV per atom above its competing phases of other formulas, which is within the functional's error, so it is taken as level with them, which narrows the chemical potentials' range or fixes them.", "Of that relaxation, 0.26 eV is the correction for the cell's size, mostly for the ions' polarisation beyond it. The motion and its forces are only those within the cell. By the forces that set off that motion, the phonons' mean energy is 92 meV, and so the Huang–Rhys factor is 7.3. That makes the band 0.58 eV wide at half its height in the cold, and 0.60 eV at 300 K. The two states' parabolas cross 2.0 eV up, which is the classical barrier to capture without light. Any error in HSE06's gap passes into these energies. Stiff modes rule the phonons' mean energy, so the Huang–Rhys factor is a lower bound. This isn't the light of a transition within W's own d or f shells, which wasn't calculated. In our tests of an earlier version of this method in GaN, emission peaks were 0.15 to 0.9 eV too low, or 4 to 26% of its gap.", "Where W has a partly filled d or f shell, its levels are less sure, since r²SCAN misplaces such a shell. The spin isn't settled, since in the first supercell, with one unpaired electron the charge of 0 lies only about 0.11 eV higher than with three. That near the conduction-band bottom, and at so high a charge, (−1/−2) may not lie in the gap at all, given the error of the correction for the cell's size.", "N₂ is taken as no richer than at 1000 K and 1 bar, and all else is at 0 K. With the Fermi level less than 1.20 eV above the valence-band top its energy is below zero, so it would form until it had pushed the Fermi level back.", "The size correction reaches 2.6 eV in the first supercell, so the energy at a charge of +3 and −3 is less sure. Its structure at a charge of −2 isn't described here, and may differ by bonds that are broken or made. HSE06 often makes so wide a gap too narrow, by a few tenths of an eV or, in the widest, by over 2 eV, so levels may lie further from one edge or both than is given, and one just inside the true gap may be missed. The edges' error also passes into the formation energies of charged states, and of those with a shallow or localised carrier.", "The chemical potentials rest on energies at 0 K in r²SCAN, by our DFT code, of the elements, the host and any competing phases, each relaxed within its symmetry and searched for lower magnetic states in small cells. Those phases were picked from lists of known and predicted crystals by earlier calculations and learned potentials' estimates, so one may have been missed. Unmeasured cells that seem to be only the host with a little of the guest weren't counted."], "on HSE06": ["Our DFT code then relaxed the perfect cell and eleven of the defect's structures in HSE06, on the same lattice. The perfect cell's atoms moved by up to 0.01 Å, which gained 0.01 eV, and the defect's structures were given the same moves beforehand. The valence-band top and the gap of 5.23 eV are HSE06's by our DFT code for the crystal's own cell, whose atoms were relaxed likewise, but on a k-mesh and with its symmetry kept. That hardly changed the gap.", "At each structure's end our DFT code searched for a lower electronic state, with the net spin free. The atoms were held in that search, so it can miss a state that is lower only once they have moved. For the states that count it found none more than 0.03 eV lower.", "With r²SCAN, VASP also relaxed the states that are stable or nearly so in a larger supercell, of 128 atoms whose images lie 11.8 Å apart, and corrected them likewise. That changed their energies by −0.07 eV at +3, +0.03 eV at +2, +0.03 eV at +1, +0.07 eV at 0, +0.04 eV at −1 and +0.12 eV at −2. HSE06 wasn't run in that cell, and its energies at those charges are given the same changes. Any other charge takes the change of the nearest one that was repeated.", "As the Fermi level rises through the gap, the defect's charge goes from +3 to +2, then +1, then 0, then −1, then −2. (+3/+2) lies 1.61 eV above the valence-band top and 3.62 eV below the conduction-band bottom. (+2/+1) lies 2.20 eV above the valence-band top and 3.03 eV below the conduction-band bottom. (+1/0) lies 3.99 eV above the valence-band top and 1.24 eV below the conduction-band bottom. (0/−1) lies 4.65 eV above the valence-band top and 0.58 eV below the conduction-band bottom. (−1/−2) lies 4.96 eV above the valence-band top and 0.27 eV below the conduction-band bottom.", "Counting from the valence-band top, the study from r²SCAN's energies, in the same gap, has (+3/+2) at 1.70 eV; (+2/+1) at 2.27 eV; (+1/0) at 4.06 eV; (0/−1) at 4.72 eV; (−1/−2) at 5.02 eV.", "At a charge of +3, it has 4 N at 1.86 Å, where Ga had 4 N at 1.93 Å. At a charge of +2, with one unpaired electron and 70% of the atoms' spin on one W, it has 4 N at 1.90 to 1.96 Å, where Ga had 4 N at 1.93 Å. At a charge of +1, with two unpaired electrons and 71% of the atoms' spin on one W, it has 4 N at 1.96 to 2.08 Å, where Ga had 4 N at 1.93 Å. At a charge of 0, with three unpaired electrons and 64% of the atoms' spin on one W, it has 4 N at 2.00 to 2.18 Å, where Ga had 4 N at 1.93 Å. At a charge of −1, it has 4 N at 2.04 to 2.34 Å, where Ga had 4 N at 1.93 Å, and lies 0.5 Å off the site.", "At a charge of −3 it can rearrange, but the best such structure that was found misses being stable by 0.32 eV where it comes nearest: it has 1 N at 1.80 Å, where Ga had 4 N at 1.93 Å (of which 3 N are now 2.28 to 2.31 Å away), and lies 0.6 Å off the site.", "The defect's own relaxation in HSE06 gained 0.03 eV at +3, 0.02 eV at +2, 0.01 eV at +1, 0.01 eV at 0, 0.01 eV at −1, 0.01 eV at −2 and 0.02 eV at −3.", "At a charge of +2 the defect can capture an electron from the conduction-band bottom, which frees 3.03 eV. The atoms then move, by 1.5 amu^½ Å in mass-weighted distance, and give 0.78 eV to phonons, so the emission peaks at 2.25 eV. Of that relaxation, 0.26 eV is the correction for the cell's size, mostly for the ions' polarisation beyond it. The motion and its forces are only those within the cell. By the forces that set off that motion, the phonons' mean energy is 95 meV, and so the Huang–Rhys factor is 8.2. That makes the band 0.64 eV wide at half its height in the cold, and 0.66 eV at 300 K. The two states' parabolas cross 1.6 eV up, which is the classical barrier to capture without light. Any error in HSE06's gap passes into these energies. Stiff modes rule the phonons' mean energy, so the Huang–Rhys factor is a lower bound. This isn't the light of a transition within W's own d or f shells, which wasn't calculated. This hybrid's light, as it's calculated here, wasn't checked against measurement.", "Where W has a partly filled d or f shell, its levels are less sure, since its starting structures and spins come from semilocal functionals, and a hybrid too can misplace such a shell. That near the conduction-band bottom, and at so high a charge, (−1/−2) may not lie in the gap at all, given the error of the correction for the cell's size.", "HSE06 often makes so wide a gap too narrow, by a few tenths of an eV or, in the widest, by over 2 eV, so levels may lie further from one edge or both than is given, and one just inside the true gap may be missed."], "on DD-RSH-CAM": ["Our DFT code then relaxed the perfect cell and eleven of the defect's structures in DD-RSH-CAM, on the same lattice. The perfect cell's atoms moved by up to 0.01 Å, which gained 0.00 eV, and the defect's structures were given the same moves beforehand. The valence-band top and the gap of 5.99 eV are DD-RSH-CAM's by our DFT code for the crystal's own cell, whose atoms were relaxed likewise, but on a k-mesh and with its symmetry kept. That hardly changed the gap. DD-RSH-CAM's share of exact exchange falls from 100% at short range to 23% at long range, which is the inverse of the crystal's electronic permittivity, and is half way between at 0.3 Å.", "At each structure's end our DFT code searched for a lower electronic state, with the net spin free. The atoms were held in that search, so it can miss a state that is lower only once they have moved. For the states that count it found none more than 0.03 eV lower.", "With r²SCAN, VASP also relaxed the states that are stable or nearly so in a larger supercell, of 128 atoms whose images lie 11.8 Å apart, and corrected them likewise. That changed their energies by −0.07 eV at +3, +0.03 eV at +2, +0.03 eV at +1, +0.07 eV at 0, +0.04 eV at −1 and +0.12 eV at −2. DD-RSH-CAM wasn't run in that cell, and its energies at those charges are given the same changes. Any other charge takes the change of the nearest one that was repeated.", "As the Fermi level rises through the gap, the defect's charge goes from +3 to +2, then +1, then 0, then −2. (+3/+2) lies 2.06 eV above the valence-band top and 3.92 eV below the conduction-band bottom. (+2/+1) lies 2.62 eV above the valence-band top and 3.36 eV below the conduction-band bottom. (+1/0) lies 4.54 eV above the valence-band top and 1.44 eV below the conduction-band bottom. (0/−2) lies 5.38 eV above the valence-band top and 0.61 eV below the conduction-band bottom. It takes more than one electron at once, but there the charge −1 lies 0.00 eV higher, so near that a negative U isn't shown.", "Counting from the valence-band top, the study from r²SCAN's energies, in HSE06's gap of 5.2 eV, has (+3/+2) at 1.70 eV; (+2/+1) at 2.27 eV; (+1/0) at 4.06 eV; (0/−1) at 4.72 eV; (−1/−2) at 5.02 eV.", "At a charge of +3, it has 4 N at 1.86 Å, where Ga had 4 N at 1.94 Å. At a charge of +2, with one unpaired electron and 71% of the atoms' spin on one W, it has 4 N at 1.90 to 1.96 Å, where Ga had 4 N at 1.94 Å. At a charge of +1, with two unpaired electrons and 73% of the atoms' spin on one W, it has 4 N at 1.96 to 2.07 Å, where Ga had 4 N at 1.94 Å. At a charge of 0, with three unpaired electrons and 66% of the atoms' spin on one W, it has 4 N at 2.00 to 2.18 Å, where Ga had 4 N at 1.94 Å. At a charge of −2, with five unpaired electrons and 59% of the atoms' spin on one W, it has 4 N at 2.11 to 2.20 Å, where Ga had 4 N at 1.94 Å.", "The defect's own relaxation in DD-RSH-CAM gained 0.06 eV at +3, 0.04 eV at +2, 0.01 eV at +1, 0.01 eV at 0, 0.02 eV at −1, 0.02 eV at −2 and 0.02 eV at −3.", "At a charge of +2 the defect can capture an electron from the conduction-band bottom, which frees 3.36 eV. The atoms then move, by 1.4 amu^½ Å in mass-weighted distance, and give 0.81 eV to phonons, so the emission peaks at 2.55 eV. Of that relaxation, 0.27 eV is the correction for the cell's size, mostly for the ions' polarisation beyond it. The motion and its forces are only those within the cell. By the forces that set off that motion, the phonons' mean energy is 97 meV, and so the Huang–Rhys factor is 8.4. That makes the band 0.66 eV wide at half its height in the cold, and 0.68 eV at 300 K. The two states' parabolas cross 2.0 eV up, which is the classical barrier to capture without light. Any error in DD-RSH-CAM's gap passes into these energies. Stiff modes rule the phonons' mean energy, so the Huang–Rhys factor is a lower bound. This isn't the light of a transition within W's own d or f shells, which wasn't calculated. This hybrid's light, as it's calculated here, wasn't checked against measurement.", "Where W has a partly filled d or f shell, its levels are less sure, since its starting structures and spins come from semilocal functionals, and a hybrid too can misplace such a shell."]}, "run_times": ["HSE06 single point, with a search for lower states, in our DFT code, 2 runs (64 atoms): 99 to 140 s each on 8 vCPUs (AMD EPYC).", "HSE06 relaxation, with a search for lower states, in our DFT code, 12 runs (64 atoms): 53 to 1,239 s each on 8 vCPUs (AMD EPYC, Intel Xeon).", "HSE06 band edges of the host in our DFT code (16 atoms): 16 s on 16 vCPUs (AMD EPYC).", "HSE06 relaxation of the host's own cell in our DFT code (16 atoms): 155 s on 8 vCPUs (Intel Xeon).", "HSE06 band edges of the host in our DFT code (16 atoms): 84 s on 8 vCPUs (Intel Xeon).", "DD-RSH-CAM single point, with a search for lower states, in our DFT code, 2 runs (64 atoms): 124 to 204 s each on 8 vCPUs (AMD EPYC).", "DD-RSH-CAM relaxation, with a search for lower states, in our DFT code, 12 runs (64 atoms): 70 to 3,466 s each on 8 vCPUs (AMD EPYC, Intel Xeon).", "DD-RSH-CAM band edges of the host in our DFT code (16 atoms): 28 s on 16 vCPUs (AMD EPYC).", "DD-RSH-CAM relaxation of the host's own cell in our DFT code (16 atoms): 94 s on 8 vCPUs (AMD EPYC).", "DD-RSH-CAM band edges of the host in our DFT code (16 atoms): 79 s on 8 vCPUs (AMD EPYC).", "HSE06 single point of a reference in our DFT code, 2 runs (1 to 4 atoms): 24 to 38 s each on 8 vCPUs (AMD EPYC).", "r²SCAN single point, with a search for lower states, in our DFT code, 7 runs (64 atoms): 20 to 112 s each on 8 vCPUs (AMD EPYC, Intel Xeon).", "r²SCAN single point of a reference in our DFT code, 2 runs (1 to 4 atoms): 4 to 6 s each on 8 vCPUs (AMD EPYC).", "G₀W₀ of the host in our DFT code (16 atoms): 24 s on 16 vCPUs (AMD EPYC).", "G₀W₀ of a doped supercell in our DFT code (64 atoms): 42 s on 16 vCPUs (Intel Xeon)."]}